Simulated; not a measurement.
{"formula": "BaTiO3", "space_group": "C2/c", "property": "effective masses", "method": {"name": "r²SCAN without spin–orbit coupling or phonons, as the bare bands' conductivity masses, averaged over each edge's carriers at 300 K", "program": "The DFT code and BoltzTraP2 26.3.1"}, "notes": ["A carrier's mass is the harmonic mean over directions.", "The distance to the next band is the least at one k-point, among the states within 0.1 eV of the edge.", "Values are capped at 50 mₑ. A heavier mass is only rough, and the interpolation's noise can make it far too light.", "Coordinates of k are in the reciprocal axes of the conventional cell.", "The remaining notes are on the crystal's structure and ground state.", "The crystal lies 136 meV per atom above another structure of this formula, a measured one (COD 9016624) in space group R3m.", "In a wide-gap oxide of Ti, V, Nb, Ta, Mo or W, the gap in r²SCAN is typically 0 to 15% below the measured edge of absorption, by our tests."], "caution": "Some of these results are doubtful; see the notes after them.", "structure": {"cell": {"a": 10.961, "b": 11.136, "c": 5.172, "beta": 91}, "sites": [["Ba", "8f", 0.2194, 0.115, 0.3095], ["Ti", "4e", 0, 0.4298, 0.25], ["Ti", "4e", 0, 0.7903, 0.25], ["O", "8f", 0.0644, 0.2905, 0.4689], ["O", "8f", 0.1084, 0.4695, 0.9721], ["O", "8f", 0.1294, 0.117, 0.8328]], "relaxed_in": "r²SCAN", "starting_structure": "a calculated one from the Alexandria database"}, "values": {"electron_mass_mₑ": 8.6, "electron_masses_by_direction_mₑ": {"at 2° from c": 3.2, "along b": 39, "at 2° from the normal to the bc plane": "over 50"}, "electron_density_of_states_mass_mₑ": 16, "effective_density_of_conduction_states_at_300_K_per_cm3": 1.6e+21, "conduction_bottom_at": "near k = (0.33, 0.08, −0.3)", "distance_to_the_next_conduction_band_eV": 0.0, "hole_mass_mₑ": 2.3, "hole_masses_by_direction_mₑ": {"at 2° from c": 0.9, "along b": 7.8, "at 2° from the normal to the bc plane": 13}, "hole_density_of_states_mass_mₑ": 3.2, "effective_density_of_valence_states_at_300_K_per_cm3": 1.4e+20, "valence_top_at": "zone-boundary point k = (0, 1, 0)", "distance_to_the_next_valence_band_eV": 0.1}, "measured": ["Measured on BaTiO3 (phase not stated): electron mass 10 m_e (smallest effective mass, slightly oxygen-deficient).", "Measured on BaTiO3 (P4mm): electron mass 6.5 m_e."], "ground_state": {"method": "r²SCAN", "program": "dft", "energy_above_hull_meV_per_atom": 136, "magnetic_order": "none"}, "notes_on_the_results": {"notes": ["Electrons, whose edge lies at a point near k = (0.33, 0.08, −0.3): 3.22 mₑ at 2° from c, 39.4 along b and 71 at 2° from the normal to the bc plane, with a harmonic mean of 8.58. Their density-of-states mass, with all bands and valleys, is 15.8 mₑ. At the edge's own wavevector, the next band lies 0.21 eV higher. Among the states within 0.1 eV of the edge, that vertical distance falls to zero."], "on_the_method": {"known_error": "We have no test on bands as narrow as its electrons', whose masses depend strongly on the functional, and whose real carriers often hop as small polarons, while in our tests the holes' masses of nine semiconductors were 13% off HSE06's."}}, "run_times": {"this_property": ["r²SCAN single point with band energies, 5 runs (20 atoms, 30 k-points): from 10 s (bands at 53 k-points) to 50 s (bands at 320 k-points) on 16 vCPUs, summing to 2.4 min.", "r²SCAN single point with band energies (20 atoms, 30 k-points, bands at 1 k-point): 13 s on 4 vCPUs (Intel Xeon).", "BoltzTraP2, band interpolation and Boltzmann transport (20 atoms, 10 bands, 573 irreducible k-points): 6 s on 4 vCPUs (AMD EPYC).", "Together these used 39 vCPU-minutes."]}}